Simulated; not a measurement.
{"formula": "La2Ti2O7", "space_group": "P2_1", "property": "lattice thermal conductivity", "of": {"temperature_K": 300}, "method": {"name": "the phonons' Boltzmann equation with three-phonon, four-phonon and isotope scattering, and wave-like tunnelling between branches, on forces from r²SCAN", "program": "The DFT code, phono3py 4.13 and FourPhonon 1.3, with our own scripts for the force constants", "known_error": "In our test of r²SCAN near 300 K on 44 crystals that are bonded in three dimensions, it lay typically 13% above single crystals' measured values and 50% above polycrystals', and one in ten was off by a factor of 2."}, "notes": ["The conductivity is a mean over directions, for the perfect lattice as it is at 0 K, whether or not that survives to this temperature.", "The force constants were fitted to the forces in 142 randomly displaced supercells, with Born charges found by perturbation theory with r²SCAN.", "The strongest bonds set the cubic forces' share, which says little of a loosely held atom.", "The carriers' medians are weighted by the heat that each mode carries, and that of the free path needn't be the product of the other two. These medians follow whichever modes still carry the heat, so more scattering can raise them.", "The carriers' speed along a direction is only its part that way, and the figures that name no direction are of the mean.", "Branches are counted from the lowest at each wavevector.", "The phonons' mesh has 105 wavevectors, and a listed mode's share of the heat is that of all its equivalent wavevectors together. The modes nearest Γ also stand for the longer waves that the mesh misses, so their shares, and those of the lowest frequencies, depend on the mesh.", "Tunnelling between branches is in the conductivity, and is left out of the shares of the heat and of the medians.", "An element's sites are numbered in the order in which the structure lists them.", "Wavevectors q are in the reciprocal axes of the conventional cell.", "The remaining notes are on the crystal's structure and ground state.", "In a wide-gap oxide of Ti, V, Nb, Ta, Mo or W, the gap in r²SCAN is typically 0 to 15% below the measured edge of absorption, by our tests."], "structure": {"cell": {"a": 7.784, "b": 5.564, "c": 13.078, "beta": 98.57}, "sites": [["La", "2a", 0.1474, 0, 0.0819], ["La", "2a", 0.2267, 0.5906, 0.4026], ["La", "2a", 0.2792, 0.0963, 0.6148], ["La", "2a", 0.3505, 0.5429, 0.8894], ["Ti", "2a", 0.0318, 0.5845, 0.6193], ["Ti", "2a", 0.0775, 0.0533, 0.8225], ["Ti", "2a", 0.4168, 0.5491, 0.1741], ["Ti", "2a", 0.4726, 0.0858, 0.379], ["O", "2a", 0.0334, 0.3308, 0.5178], ["O", "2a", 0.0297, 0.8959, 0.686], ["O", "2a", 0.0864, 0.7929, 0.9076], ["O", "2a", 0.1033, 0.3861, 0.7266], ["O", "2a", 0.1216, 0.2734, 0.9303], ["O", "2a", 0.1741, 0.6319, 0.1952], ["O", "2a", 0.2233, 0.0508, 0.3924], ["O", "2a", 0.2733, 0.6612, 0.5932], ["O", "2a", 0.3274, 0.0217, 0.8084], ["O", "2a", 0.3834, 0.2782, 0.1028], ["O", "2a", 0.4033, 0.7633, 0.0611], ["O", "2a", 0.4381, 0.4001, 0.3154], ["O", "2a", 0.476, 0.3302, 0.5197], ["O", "2a", 0.4897, 0.8919, 0.2704]], "relaxed_in": "r²SCAN", "starting_structure": "a measured one from the Crystallography Open Database"}, "values": {"conductivity_W_per_m_K": 1.9, "conductivity_by_axis_W_per_m_K": {"a": 2.4, "b": 2.2, "c": 1.1}, "principal_conductivities_W_per_m_K": [1.1, 2.2, 2.4], "isotopically_pure_conductivity_W_per_m_K": 1.9, "conductivity_in_100_nm_grains_W_per_m_K": 1.7, "conductivity_by_axis_within_one_100_nm_grain_W_per_m_K": {"a": 2.3, "b": 1.7, "c": 0.99}, "frequency_below_which_heat_is_carried_in_100_nm_grains_cm-1": {"50%": 70, "90%": 302}, "percent_of_heat_by_the_lowest_three_branches_in_100_nm_grains": 34, "lattice_thermal_diffusivity_mm2_per_s": 0.74, "isochoric_heat_capacity_MJ_per_m3_K": 2.55, "heat_carriers": {"median_free_path_nm": 8.5, "median_speed_km_per_s": 2.6, "median_lifetime_ps": 3.3, "percent_of_heat_capacity_that_carries_half_the_heat": 0.49}, "heat_carriers_along_the_best_direction": {"median_speed_km_per_s": 1.9, "median_lifetime_ps": 1.7, "percent_of_heat_capacity_that_carries_half_the_heat": 1.3}, "heat_carriers_along_the_worst_direction": {"median_speed_km_per_s": 2.5, "median_lifetime_ps": 6.7, "percent_of_heat_capacity_that_carries_half_the_heat": 0.04}, "frequency_below_which_heat_is_carried_cm-1": {"50%": 57, "90%": 259}, "percent_of_heat_by_frequency_cm-1": {"0 to 50": 36, "50 to 100": 35, "100 to 150": 6, "150 to 200": 8, "200 to 250": 4, "250 to 300": 3, "300 to 350": 2, "350 to 400": 2, "over 400": 4}, "percent_of_heat_by_branch": {"1": 8, "2": 27, "3": 6, "4": 17, "5": 5, "6": 2, "7 to 132": 35}, "modes_that_carry_the_most_heat": [{"branch": 4, "at": "q = (0, 1/7, 0)", "equivalent_wavevectors": 2, "frequency_cm-1": 57, "speed_km_per_s": 5.8, "lifetime_ps": 14, "percent_of_heat": 11.9}, {"branch": 2, "at": "q = (0, 1/7, 0)", "equivalent_wavevectors": 2, "frequency_cm-1": 39, "speed_km_per_s": 4.3, "lifetime_ps": 22, "percent_of_heat": 10.7}, {"branch": 2, "at": "q = (0, 0, 1/3)", "equivalent_wavevectors": 2, "frequency_cm-1": 31, "speed_km_per_s": 3.4, "lifetime_ps": 24, "percent_of_heat": 7.7}, {"branch": 2, "at": "q = (1/5, 0, 0)", "equivalent_wavevectors": 2, "frequency_cm-1": 37, "speed_km_per_s": 3.7, "lifetime_ps": 9.9, "percent_of_heat": 3.5}, {"branch": 1, "at": "q = (1/5, 0, 0)", "equivalent_wavevectors": 2, "frequency_cm-1": 30, "speed_km_per_s": 2.9, "lifetime_ps": 9.7, "percent_of_heat": 2.1}, {"branch": 2, "at": "q = (1/5, 1/7, 0)", "equivalent_wavevectors": 4, "frequency_cm-1": 38, "speed_km_per_s": 2.7, "lifetime_ps": 6.2, "percent_of_heat": 2.0}, {"branch": 3, "at": "q = (0, 1/7, 1/3)", "equivalent_wavevectors": 4, "frequency_cm-1": 48, "speed_km_per_s": 2.8, "lifetime_ps": 3.9, "percent_of_heat": 1.4}, {"branch": 1, "at": "q = (0, 0, 1/3)", "equivalent_wavevectors": 2, "frequency_cm-1": 23, "speed_km_per_s": 2.4, "lifetime_ps": 9.0, "percent_of_heat": 1.4}], "heat_capacity_weighted_anharmonic_linewidth_percent_of_frequency": 3.7, "cubic_forces_at_classical_thermal_displacements_percent_of_harmonic": 13, "four_phonon_percent_of_heat_carrying_phonons_scattering": 9, "tunnelling_percent_of_conductivity": 46}, "ground_state": {"method": "r²SCAN", "program": "dft", "energy_above_hull_meV_per_atom": 0, "magnetic_order": "none"}, "notes_on_the_results": {"notes": ["The direction of the lowest principal value lies along the normal to a and b.", "The conductivity would be 6% higher without four-phonon scattering, and 1% lower in the relaxation-time approximation.", "Our own correction for the longest sound waves, which phono3py's mesh samples poorly, gives 11% of the conductivity.", "The grains' walls are taken to scatter every phonon. The conductivity in grains includes 0.87 W/(m K) of tunnelling, which was calculated again with the walls' scattering added to the modes' widths. The values by axis within one grain include tunnelling.", "Tunnelling isn't calculated again for the mean values without four-phonon scattering and with one isotope of each element, but is held at 0.87 W/(m K).", "By the fitted force constants, the lowest optical mode at Γ is 40 cm⁻¹, with 74% of its kinetic energy on La (68% on La4) and 16% on O; and the lowest mode of the waves that double the cell, at q = (0, 0, 1/2), is 31 cm⁻¹, moving the atoms mostly along b, with 58% of its kinetic energy on La (23% on La2 and 21% on La3), 22% on O and 20% on Ti. Under 40 cm⁻¹ the fit can be off by tens of cm⁻¹, and can hide a weak instability. A mode can be low because its atoms are heavy, so these shares needn't show which atom is held most loosely.", "A separate calculation of its harmonic spectrum, by frozen waves, found no imaginary mode at its own wavevectors."]}, "run_times": {"this_property": ["Drawing of randomly displaced supercells: 10 s on 4 vCPUs (AMD EPYC).", "r²SCAN single point, 146 runs: from 11 s (132 atoms, 2 k-points) to 92 s (220 atoms, 3 k-points) on 16 vCPUs, summing to 74 min.", "r²SCAN DFPT permittivity and Born charges with their ground state (44 atoms, 18 k-points, further k-points of its own for the field's response): 51 s on 16 vCPUs (AMD EPYC).", "phono3py and FourPhonon, phonon Boltzmann transport with three-phonon scattering and randomly sampled four-phonon processes, after a fit of force constants to given forces (44 atoms, 105 three-phonon q-points): 74 min on 16 vCPUs (Intel Xeon).", "Together these used 40 vCPU-hours."]}}